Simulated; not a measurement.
{"formula": "Cu2PtSn", "space_group": "Pmmn", "property": "Mössbauer parameters", "of": {"nucleus": "119Sn"}, "method": {"name": "r²SCAN", "program": "dft", "known_error": "In our tests its isomer shifts missed 27 measured ones by 0.12 mm/s on average, and its splittings were typically a quarter off, and too large for tin(II)."}, "notes": ["The parameters are for atoms at rest. Velocities are for the γ ray of 23.87 keV. The splitting has the sign of eQVzz, for the excited level's tabulated quadrupole moment Q of −132 mb (Stone, IAEA, INDC(NDS)-0833, 2021).", "The isomer shift is against CaSnO₃ or SnO₂, from the density at the nucleus by a straight line that is fitted to the measured shifts of 27 sites. How well it ranks similar crystals hasn't been tested.", "Spin–orbit coupling is left out, which can move the gradients at and beside Pt and Sn. In our tests it moved some heavy elements' by next to nothing, and Bi's in Bi₂Se₃ by over half."], "structure": {"origin_choice": 2, "cell": {"a": 4.409, "b": 5.509, "c": 4.887}, "sites": [["Cu", "4e", 0.25, 0.0018, 0.1453], ["Pt", "2a", 0.25, 0.25, 0.6694], ["Sn", "2b", 0.25, 0.75, 0.6593]], "relaxed_in": "r²SCAN", "starting_structure": "a calculated one from the Open Quantum Materials Database"}, "values": {"sites": {"Sn": {"isomer_shift_mm_per_s": 1.47, "quadrupole_splitting_mm_per_s": -0.4, "Vzz_1e21_V_per_m2": 4.62, "asymmetry": 0.52, "Vzz_axis": "along c"}}}, "ground_state": {"method": "r²SCAN", "program": "dft", "energy_above_hull_meV_per_atom": 117, "magnetic_order": "none"}, "notes_on_the_results": {"notes": ["By Löwdin's projections, Sn's valence shell holds 1.47 s and 3.09 p electrons, of which the p orbital along the axis of Vzz holds 1.02 electrons, and the two across it 1.03 each on average. These counts move charge from anions to cations, so they compare only between sites with like neighbours, and to about 0.03 electron. In our tests an imbalance of under 0.2 electron followed the gradient poorly. In a few test crystals an s electron was worth about +3.6 mm/s of shift, and a p electron −0.4."]}, "run_times": {"this_property": ["r²SCAN single point with electric field gradients, 2 runs (8 atoms): 19 s (1,440 k-points) and 60 s (3,388 k-points) on 16 vCPUs (Intel Xeon).", "r²SCAN single point (8 atoms, 756 k-points): 75 s on 4 vCPUs (Intel Xeon).", "Together these used 26 vCPU-minutes."]}}